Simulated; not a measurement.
{"formula": "Ni2B", "space_group": "I4/mcm", "property": "relaxed structure and formation energy", "method": {"name": "r²SCAN", "program": "dft", "known_error": "On alloys and other crystals with few anions or none in our tests, it missed measured formation enthalpies by 0.05 eV per atom and volumes by 1.5% on average."}, "notes": ["A learned potential took the relaxation's first steps, and DFT finished it. No distortion of lower symmetry was looked for, except any that an order of spins or orbitals brings, so the crystal may be unstable against one.", "The hull is built from a list of measured and predicted phases of these elements, in the same method. Most of those were relaxed by a learned potential and then loosely by DFT, which in a few left the potential's cell as it was.", "In our tests the cohesive energies of 22 transition metals missed by 0.4 eV per atom on average, and a compound carries its elements' errors in proportion.", "The states at the Fermi level are averaged over about 0.1 eV.", "The formation energy is relative to ferromagnetic fcc Ni and α-rhombohedral B."], "caution": "Some of these results are doubtful; see the notes after them.", "structure": {"cell": {"a": 4.927, "c": 4.215}, "sites": [["Ni", "8h", 0.169, 0.669, 0], ["B", "4a", 0, 0, 0.25]], "relaxed_in": "r²SCAN", "before_relaxation": {"source": "a measured one from the Crystallography Open Database", "space_group": "I4/mcm", "cell": {"a": 4.991, "c": 4.247}, "sites": [["Ni", "8h", 0.1677, 0.6677, 0], ["B", "4a", 0, 0, 0.25]]}}, "values": {"formation_energy_eV_per_atom": -0.288, "energy_above_hull_meV_per_atom": 0, "cohesive_energy_eV_per_atom": 5.45, "band_gap_eV": 0.0, "states_at_fermi_level_per_eV_per_atom": 0.57, "unenhanced_sommerfeld_coefficient_mJ_per_K2_per_mol_of_atoms": 1.35, "density_g_per_cm3": 8.32, "volume_Å3_per_atom": 8.53, "magnetic_order": "none", "dimensions_of_bonding": 3, "is_polar": false, "nearest_neighbours_Å": {"B–B": 2.11, "Ni–B": 2.11}, "neighbours": {"Ni": "4 B at 2.11 Å and 11 Ni at 2.35 to 2.69 Å", "B": "2 B at 2.11 Å and 8 Ni at 2.11 Å"}, "lowest_mixture_of_other_formulas": [{"formula": "Ni5B2", "space_group": "C2/c", "share_of_atoms": 0.667, "formation_energy_eV_per_atom": -0.261, "structure_is_by_analogy": true}, {"formula": "Ni4B3", "space_group": "Pnma", "share_of_atoms": 0.333, "formation_energy_eV_per_atom": -0.283, "structure_is_from": "the Materials Project"}], "energy_above_that_mixture_meV_per_atom": -20}, "measured": ["Measured at an unlisted temperature: a = 4.991 Å and c = 4.247 Å (Havinga et al., Journal of the Less Common Metals, 1972; COD 1511265). The relaxed volume is 3.3% smaller. In the measured cell, the relaxed fractional coordinates put every atom within 0.01 Å of its measured place.", "The measured hardness is 14 GPa (quoted by Akopov, thesis, 2018).", "The measured melting point is 1398 K, by thermal analysis (Ômori et al., Journal of the Japan Society of Powder and Powder Metallurgy, 1971).", "Measured: band gap 0 eV (metallic, no gap).", "Measured: density 8.05 g/cm³ (tetragonal, theoretical density).", "Measured: density 8.05 g/cm³ (tetragonal, theoretical density from lattice).", "Measured: formation enthalpy -63.8 kJ/mol, or -0.22 eV/atom (tetragonal, 298 K).", "Measured: formation enthalpy -63.8 kJ/mol (tetragonal, 298 K).", "Measured: volume 8.82 Å³/atom (diffraction)."], "notes_on_the_results": {"notes": ["Learned potentials relaxed some other structures of this formula and put them higher, and DFT didn't calculate them, so one may still be lower. The nearest is in space group Immm, and is estimated to lie about 40 meV per atom higher.", "The relaxed crystal is itself among the listed phases, one from the Materials Project, and the Materials Project or the COD lists a sample in its space group.", "No lower state came from starting with parallel or opposed spins."]}, "run_times": {"relaxation_and_ground_state": ["r²SCAN single point, 12 runs: from 2 s (6 atoms, 9×9×9 k-mesh, light settings) to 50 s (6 atoms, 9×9×9 k-mesh, spin-polarised, light settings) on 4 vCPUs, summing to 3.4 min.", "r²SCAN relaxation (6 atoms, 9×9×9 k-mesh, 7 steps): 37 s on 4 vCPUs (Intel Xeon 6975P-C).", "r²SCAN single point with band energies (6 atoms, 864 k-points, bands at 349 k-points): 13 s on 4 vCPUs (Intel Xeon 6975P-C).", "Together these used 17 vCPU-minutes."]}}